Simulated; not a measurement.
{"formula": "ScMgIrPt", "space_group": "P4mm", "property": "relaxed structure and formation energy", "method": {"name": "r²SCAN", "program": "our DFT code", "known_error": "On alloys and other crystals with few anions or none in our tests, it missed measured formation enthalpies by 0.05 eV per atom and volumes by 1.5% on average. Its competing phases and elements may have used any of our builds. Put on one zero, their energies agreed within 0.13 meV per atom in nine of ten, but about one magnetic run in fifty ended in another state."}, "notes": ["A learned potential took the relaxation's first steps, and DFT finished it. No distortion of lower symmetry was looked for, except any that an order of spins or orbitals brings, so the crystal may be unstable against one.", "The values with spin–orbit coupling rest on a further run, with no atom moved. All the others leave it out. In our tests on six compounds, our DFT code and VASP differed by 0.01 eV per atom on average in the coupling's effect on the formation energy.", "The hull is built from a list of measured and predicted phases of these elements, in the same method. Most of those were relaxed by a learned potential and then loosely by DFT, which in a few left the potential's cell as it was.", "In our tests the cohesive energies of 22 transition metals missed by 0.4 eV per atom on average, and a compound carries its elements' errors in proportion.", "The states at the Fermi level are averaged over about 0.1 eV.", "The formation energy is relative to hcp Sc (ferromagnetic in r²SCAN, unlike the real metal; the moments lower that metal by about 40 meV per Sc atom), hcp Mg, fcc Ir and fcc Pt.", "Our list of phases has no other structure of this formula, so none was compared."], "values": {"formation_energy_eV_per_atom": -0.986, "energy_above_hull_meV_per_atom": 31, "cohesive_energy_eV_per_atom": 5.62, "band_gap_eV": 0.0, "states_at_fermi_level_per_eV_per_atom": 0.2, "unenhanced_sommerfeld_coefficient_mJ_per_K2_per_mol_of_atoms": 0.48, "density_g_per_cm3": 11.81, "volume_Å3_per_atom": 16.05, "magnetic_order": "none", "formation_energy_with_spin_orbit_eV_per_atom": -0.959, "band_gap_with_spin_orbit_eV": 0.0, "states_at_fermi_level_with_spin_orbit_per_eV_per_atom": 0.18, "dimensions_of_bonding": 3, "is_polar": true, "nearest_neighbours_Å": {"Mg–Ir": 2.73, "Mg–Pt": 2.74, "Sc–Ir": 2.74}, "neighbours": {"Sc": "4 Ir at 2.74 Å, 4 Pt at 2.80 Å, 2 Mg at 3.03 and 3.14 Å and 4 Sc at 3.23 Å", "Mg": "4 Ir at 2.73 Å, 4 Pt at 2.74 Å, 2 Sc at 3.03 and 3.14 Å and 4 Mg at 3.23 Å", "Ir": "4 Mg at 2.73 Å, 4 Sc at 2.74 Å, 2 Pt at 3.03 and 3.14 Å and 4 Ir at 3.23 Å", "Pt": "4 Mg at 2.74 Å, 4 Sc at 2.80 Å, 2 Ir at 3.03 and 3.14 Å and 4 Pt at 3.23 Å"}, "lowest_mixture_of_other_formulas": [{"formula": "ScIr", "space_group": "Pm-3m", "share_of_atoms": 0.5, "formation_energy_eV_per_atom": -1.122, "structure_is_from": "the Materials Project"}, {"formula": "MgPt", "space_group": "P4/mmm", "share_of_atoms": 0.5, "formation_energy_eV_per_atom": -0.912, "structure_is_by_analogy": true}], "energy_above_that_mixture_meV_per_atom": 31}, "structure": {"cell": {"a": 3.227, "c": 6.165}, "sites": [["Sc", "1a", 0, 0, 0], ["Mg", "1a", 0, 0, 0.4908], ["Ir", "1b", 0.5, 0.5, 0.2469], ["Pt", "1b", 0.5, 0.5, 0.7382]], "relaxed_in": "r²SCAN", "before_relaxation": {"source": "a calculated one from the Open Quantum Materials Database", "space_group": "P4mm", "cell": {"a": 3.254, "c": 6.184}, "sites": [["Sc", "1a", 0, 0, 0], ["Mg", "1a", 0, 0, 0.491], ["Ir", "1b", 0.5, 0.5, 0.2457], ["Pt", "1b", 0.5, 0.5, 0.7392]]}}, "notes_on_the_results": {"notes": ["No lower state came from starting with parallel spins.", "Its electrons could fill whole bands, but these overlap the next by at least 0.90 eV."]}, "run_times": {"relaxation_and_ground_state": ["The learned potential PET-MAD, first guess at the structure, which DFT may not use (4 atoms): 13 s on 4 vCPUs (AMD EPYC).", "Our DFT code, r²SCAN single point, 4 runs (4 atoms): from 7 s (128 k-points, spin-polarised) to 11 s (486 k-points, spin-polarised, light settings) on 4 vCPUs (AMD EPYC), summing to 36 s.", "Our DFT code, r²SCAN relaxation (4 atoms, 576 k-points, 4 steps): 13 s on 4 vCPUs (AMD EPYC).", "Our DFT code, r²SCAN relaxation (4 atoms, 3,150 k-points, 5 steps): 13 s on 16 vCPUs (AMD EPYC).", "Our DFT code, r²SCAN single point with band energies (4 atoms, 648 k-points, bands at 306 k-points): 14 s on 4 vCPUs (AMD EPYC).", "Our DFT code, r²SCAN single point with density of states (4 atoms, 2,250 k-points): 20 s on 4 vCPUs (AMD EPYC).", "Our DFT code, r²SCAN+SOC single point with density of states (4 atoms, 2,250 k-points): 18 s on 16 vCPUs (AMD EPYC).", "Together these used 15 vCPU-minutes."]}}